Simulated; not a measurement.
{"formula": "Rb3Pb2PaS6", "space_group": "C2/m", "property": "relaxed structure and formation energy", "method": {"name": "r²SCAN+rVV10", "program": "dft", "known_error": "On compounds of Pa to Cm in our tests, with or without rVV10, it missed over 50 measured formation enthalpies by 0.07 to 0.08 eV per atom and 147 volumes by 2.2% on average. Its competing phases and elements may have used any of our builds. Put on one zero, their energies agreed within 0.13 meV per atom in nine of ten, but about one magnetic run in fifty ended in another state."}, "notes": ["A learned potential took the relaxation's first steps, and DFT finished it. No distortion of lower symmetry was looked for, except any that an order of spins or orbitals brings, so the crystal may be unstable against one.", "The values with spin–orbit coupling rest on a further run, with no atom moved. All the others leave it out. With Pa to Cm we haven't tested the coupling's effect on the formation energy against measurement, and it can differ much between functionals and between programs.", "The hull is built from a list of measured and predicted phases of these elements, in the same method. Most of those were relaxed by a learned potential and then loosely by DFT, which in a few left the potential's cell as it was.", "In our tests the cohesive energies of Th to Cm missed by up to 1 eV per atom.", "Without spin–orbit coupling, which lowers free atoms of Tl, Pb, Bi and Po, the cohesive energy is too high.", "A label such as Rb1 counts that element's sites, in the structure's order.", "The formation energy is relative to bcc Rb, fcc Pb, tetragonal Pa and orthorhombic S₈.", "Our list of phases has no other structure of this formula, so none was compared.", "Few compounds of Pa have been made, so a missing competing phase is likelier than usual.", "Protactinium has no stable isotope, so this crystal is radioactive.", "Without spin–orbit coupling, the gap in r²SCAN+rVV10 of a compound of Pb, Bi or Po can be far wider than the real one, as it is in PbTe and Bi₂Te₃.", "With spin–orbit coupling a gap in r²SCAN+rVV10 is usually too narrow, so it needn't be nearer the real one than the gap without."], "values": {"formation_energy_eV_per_atom": -1.414, "energy_above_hull_meV_per_atom": 0, "cohesive_energy_eV_per_atom": 4.25, "band_gap_eV": 1.85, "gap_is_direct": false, "least_direct_gap_eV": 1.87, "density_g_per_cm3": 5.21, "volume_Å3_per_atom": 29.06, "magnetic_order": "none", "formation_energy_with_spin_orbit_eV_per_atom": -1.376, "band_gap_with_spin_orbit_eV": 1.69, "least_direct_gap_with_spin_orbit_eV": 1.73, "dimensions_of_bonding": 3, "is_polar": false, "nearest_neighbours_Å": {"Pa–S": 2.67, "Pb–S": 2.97, "Rb–S": 3.25}, "neighbours": {"Rb1": "6 S (4 at 3.25 and 2 at 3.49 Å) [RbS₆ octahedron, angles 72 to 108°]", "Rb2": "6 S (2 at 3.26, 2 at 3.31 and 2 at 3.41 Å) [RbS₆ octahedron, angles 71 to 104°]", "Pb": "6 S (2 at 2.97 and 4 at 2.98 Å) [PbS₆ octahedron, angles 77 to 97°]", "Pa": "6 S (4 at 2.67 and 2 at 2.68 Å) [PaS₆ octahedron]", "S1": "1 Pa at 2.68 Å, 2 Pb at 2.98 Å and 3 Rb (2 at 3.31 and 1 at 3.49 Å)", "S2": "1 Pa at 2.67 Å, 2 Pb at 2.97 and 2.98 Å and 3 Rb (1 at 3.25, 1 at 3.26 and 1 at 3.41 Å)"}, "lowest_mixture_of_other_formulas": [{"formula": "Rb3PaS4", "space_group": "P2/c", "share_of_atoms": 0.667, "formation_energy_eV_per_atom": -1.719, "structure_is_by_analogy": true}, {"formula": "PbS", "space_group": "Fm-3m", "share_of_atoms": 0.333, "formation_energy_eV_per_atom": -0.671, "structure_is_from": "the Materials Project"}], "energy_above_that_mixture_meV_per_atom": -44}, "structure": {"cell": {"a": 7.348, "b": 12.677, "c": 7.87, "beta": 107.94}, "sites": [["Rb", "2a", 0, 0, 0], ["Rb", "4g", 0, 0.3226, 0], ["Pb", "4h", 0, 0.1653, 0.5], ["Pa", "2d", 0, 0.5, 0.5], ["S", "4i", 0.2673, 0, 0.703], ["S", "8j", 0.2171, 0.3487, 0.6987]], "relaxed_in": "r²SCAN+rVV10", "before_relaxation": {"source": "a calculated one from the Alexandria database", "space_group": "C2/m", "cell": {"a": 7.428, "b": 12.84, "c": 7.973, "beta": 108.05}, "sites": [["Rb", "2a", 0, 0, 0], ["Rb", "4g", 0, 0.3251, 0], ["Pb", "4h", 0, 0.1656, 0.5], ["Pa", "2d", 0, 0.5, 0.5], ["S", "4i", 0.2676, 0, 0.6991], ["S", "8j", 0.2158, 0.3498, 0.6971]]}}, "notes_on_the_results": {"notes": ["Through its 6 S, Pb shares edges with 3 Pb and 3 Pa. Through its 6 S, Pa shares edges with 6 Pb. That count leaves out Rb.", "The relaxed crystal is itself among the listed phases, one from Alexandria.", "No moments survive from a start with parallel spins.", "The band gap is indirect, from the zone-boundary point k = (0, 0, 0.5) to the zone-boundary point k = (0, 1, 0.5). The least direct gap lies at the zone-boundary point k = (0, 0, 0.5). Here k is in the reciprocal axes of the conventional cell."]}, "run_times": {"relaxation_and_ground_state": ["The learned potential PET-MAD, first guess at the structure, which DFT may not use (12 atoms): 10 s on 4 vCPUs (Intel Xeon).", "r²SCAN+rVV10 single point, 2 runs (12 atoms, 3×3×3 k-mesh): 12 s and 14 s (spin-polarised) on 4 vCPUs (AMD EPYC).", "r²SCAN+rVV10 relaxation, 2 runs (12 atoms): 9 s (3×3×3 k-mesh, 6 steps) and 15 s (5×5×5 k-mesh, 2 steps) on 16 vCPUs (Intel Xeon).", "r²SCAN+rVV10 single point with band energies, 2 runs (12 atoms, 30 k-points): 7 s (bands at 39 k-points) and 8 s (bands at 70 k-points) on 16 vCPUs (AMD EPYC).", "r²SCAN+rVV10 single point with band energies (12 atoms, 30 k-points, bands at 15 k-points): 12 s on 4 vCPUs (AMD EPYC).", "r²SCAN+rVV10+SOC single point with band energies, 2 runs (12 atoms, 3×3×3 k-mesh): 9 s (with a search for the band edges over many further k-points) and 12 s (bands at 9 k-points) on 16 vCPUs (AMD EPYC).", "Together these used 19 vCPU-minutes."]}}